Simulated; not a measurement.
{"formula": "Nb6RhSn", "space_group": "Pm-3", "property": "orbital make-up of the electronic states", "method": {"name": "r²SCAN, with Löwdin's projections of the states", "program": "our DFT code", "known_error": "In our tests on 61 crystals, our DFT code and VASP agreed within 0.05 eV on a centre and 1 point on a share nine times in ten, but another choice of orbitals often changes a share by 10 to 60% of itself, and typically moves a centre by 0.1 eV, or by 0.3 for an early metal's d and 0.7 for a metal's p."}, "notes": ["Our DFT code projects the states on free atoms' orbitals, made orthogonal by Löwdin's method, and our own script averages over energy, so counts and shares are approximate.", "A shell's centre is the mean energy of the middle 80% of its filled states, over all its element's atoms, and its marks are the means around their 10% and 90% points. Its count includes its share of the bonds, so a formally empty shell has one too.", "Energies are from the Fermi level, and states are counted down to −12 eV, or −17 for Nb 4d, Sn 5s and Sn 5p. A shell may have gaps between its marks, so its centre is a mean and needn't be a level. Weight in a distant band can pull a mark far out, and the centre too.", "Densities of states are of both spins, and are converged to about 5%, except beside narrow peaks and in dips. Those at the Fermi level are averaged over about 0.1 eV, so beside a steep edge they take in its tail.", "The rest of the states lies in shells that aren't named, such as most elements' outer s, or in no orbital, as between the atoms. Most metals' empty p shells aren't projected on, so their neighbours' counts and shares take in part of that weight.", "These states are calculated without spin–orbit coupling, which would split Sn 5p."], "values": {"filled_shells": {"Nb 4d": {"electrons_per_atom": 4.3, "centre_eV": -2.2, "lower_mark_eV": -4.3, "upper_mark_eV": -0.5}, "Rh 4d": {"electrons_per_atom": 8.1, "centre_eV": -3.21, "lower_mark_eV": -4.2, "upper_mark_eV": -1.5}, "Sn 5s": {"electrons_per_atom": 1.2, "centre_eV": -8.82, "lower_mark_eV": -9.3, "upper_mark_eV": -5.3}, "Sn 5p": {"electrons_per_atom": 2.8, "centre_eV": -3.71, "lower_mark_eV": -5.2, "upper_mark_eV": -1.6}}, "states_at_the_fermi_level_per_eV_per_atom": 1.42, "mean_states_per_eV_per_atom_in_ranges_from_the_fermi_level": {"−1.5 to 0 eV": 0.9, "−0.3 to 0 eV": 0.91, "0 to 0.3 eV": 1.5, "0 to 1.5 eV": 0.76}, "shares_at_the_fermi_level_percent": {"Nb 4d": 78, "Rh 4d": 11, "Sn 5p": 2, "the rest": 8}, "states_at_the_fermi_level_per_eV_per_atom_of_its_element": {"Nb 4d": 1.48, "Rh 4d": 1.26, "Sn 5s": 0.038, "Sn 5p": 0.23}}, "structure": {"cell": {"a": 5.223}, "sites": [["Nb", "6f", 0.2421, 0, 0.5], ["Rh", "1a", 0, 0, 0], ["Sn", "1b", 0.5, 0.5, 0.5]], "relaxed_in": "r²SCAN", "starting_structure": "a calculated one from the Open Quantum Materials Database"}, "ground_state": {"method": "r²SCAN", "program": "our DFT code", "energy_above_hull_meV_per_atom": 52, "magnetic_order": "none"}, "notes_on_the_results": {"notes": ["Within 1.5 eV of the Fermi level the density of states, per eV and atom and averaged over about 0.1 eV, is highest (1.62) at +0.05 eV. It stays above half of that from −0.18 to +0.53 eV. Within 1.5 eV of the Fermi level it is lowest (0.32) at +1.10 eV."]}, "run_times": {"this_property": ["Our DFT code, r²SCAN single point with density of states (8 atoms, 7×7×7 k-mesh, 13×13×13 k-mesh for the density of states): 25 s on 4 vCPUs (AMD EPYC)."]}}